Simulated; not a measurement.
{"formula": "SrPb2UO8", "space_group": "Cmmm", "property": "band gap", "method": {"name": "HSE06, without phonons or spin–orbit coupling, but for the values that name the coupling", "program": "dft", "known_error": "In our three tests on gaps that end in an empty f level, HSE06 without spin–orbit coupling lay 0 to 1.1 eV above the measured optical gap."}, "notes": ["HSE06's band edges were sought on its k-mesh, at points where the ground state's bands lie at or near their edges, and where its own levels pointed to a narrower gap. So a place that symmetry doesn't fix is usually taken from those bands, and is only rough.", "The change that spin–orbit coupling makes to the gap is from HSE06 made self-consistent with it.", "Coordinates of k are in the reciprocal axes of the conventional cell."], "values": {"band_gap_eV": 2.19, "gap_type": "direct", "valence_top_at": "near k = (0.41, 0, 0)", "conduction_bottom_at": "near k = (0.41, 0, 0)", "least_direct_gap_eV": 2.19, "band_gap_with_spin_orbit_eV": 2.18, "gap_type_with_spin_orbit": "indirect", "least_direct_gap_with_spin_orbit_eV": 2.21}, "structure": {"cell": {"a": 7.231, "b": 7.432, "c": 6.866}, "sites": [["Sr", "2a", 0, 0, 0], ["Pb", "4l", 0, 0.5, 0.2504], ["U", "2d", 0, 0, 0.5], ["O", "4i", 0, 0.322, 0], ["O", "4j", 0, 0.3079, 0.5], ["O", "8o", 0.1926, 0, 0.2907]], "relaxed_in": "r²SCAN", "starting_structure": "a calculated one from the Alexandria database"}, "ground_state": {"method": "r²SCAN", "program": "dft", "energy_above_hull_meV_per_atom": 112, "band_gap_eV": 1.31, "band_gap_with_spin_orbit_eV": 1.2, "magnetic_order": "none"}, "notes_on_the_results": {"notes": ["The valence bands are as high at Γ, to within 0.01 eV."]}, "run_times": {"this_property": ["HSE06 single point with band energies, 2 runs (12 atoms): 41 s (32 k-points, bands at 2 k-points) and 2.1 min (108 k-points, bands at 5 k-points) on 16 vCPUs (Intel Xeon).", "HSE06+SOC single point with band energies (12 atoms, 32 k-points, bands at 2 k-points): 3.1 min on 16 vCPUs (Intel Xeon).", "Together these used 95 vCPU-minutes."]}}